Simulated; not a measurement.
{"formula": "Ba2NdSbO6", "space_group": "R-3", "property": "point defect", "of": {"defect": "F on O's site"}, "method": {"name": "HSE06 supercell at one k-point, with the atoms held where r²SCAN left them after a search in PBEsol, and corrected for its size", "program": "VASP 6.6.1, with our DFT code for the band gap and the permittivities, and pydefect 0.10.1 for the correction"}, "notes": ["Charges from +1 to −1 were calculated, in a supercell of 60 atoms whose images lie 10.5 Å apart. There, at one mean-value k-point, away from Γ, VASP relaxed twelve defect structures with PBEsol, and then, with r²SCAN, the best at each charge that the defect held. A relaxation stops, often at its first step in the second functional, once it is predicted to gain under 4 meV more in the first or 8 meV in the second, and that gain is counted. One that runs out of steps may have up to 50 meV left. The size correction (after Kumagai and Oba) uses a static permittivity of 21 to 26 by axis.", "Only the nearest neighbours are listed, so longer bonds may be left out.", "The remaining notes are on the crystal's structure and ground state.", "Nd is calculated as trivalent, with its 4f electrons held in the core, so their moment and levels are left out. Its PAW file is pslibrary's, regenerated with an added f projector that was set by agreement with VASP.", "The gap in r²SCAN is usually too narrow, but the 4f levels that are left out, above all Pr's and Tb's, can really lie inside a wide gap, and make the real one narrower still.", "The ground state's values with spin–orbit coupling are our DFT code's without it, plus the changes that VASP finds in r²SCAN, since our DFT code can't add it with our PAW files that hold 4f electrons in the core."], "caution": "Some of these results are doubtful; see the notes after them.", "values": {"host_band_gap_eV": 5.73, "stable_charges": [1, -1], "transition_levels": [{"charges": "+1/-1", "above_valence_band_eV": 4.1, "below_conduction_band_eV": 1.62}]}, "structure": {"cell": {"a": 6.087, "c": 14.798}, "sites": [["Ba", "6c", 0, 0, 0.251], ["Nd", "3a", 0, 0, 0], ["Sb", "3b", 0, 0, 0.5], ["O", "18f", 0.0273, 0.4727, 0.2443]], "relaxed_in": "r²SCAN", "starting_structure": "a calculated one from the Materials Project"}, "ground_state": {"method": "r²SCAN", "program": "our DFT code", "energy_above_hull_meV_per_atom": 0, "magnetic_order_without_4f_moments": "none"}, "notes_on_the_results": {"notes": ["VASP then ran HSE06 on three of the defect's structures and on the perfect cell, with the atoms held. Those are the states that were stable in r²SCAN or might become so, and the hybrid hasn't tested any other charge. The valence-band top is the perfect cell's highest level, moved by r²SCAN's step from its k-point to the true top, and the gap of 5.7 eV is HSE06's by our DFT code. These values leave out spin–orbit coupling, which hardly changes the ground state's gap. The 4f electrons of Nd are held in the core, so any band edge, level or trapping that they would bring is left out.", "As the Fermi level rises through the gap, the defect's charge goes from +1 to −1. (+1/−1) lies 4.10 eV above the valence-band top and 1.62 eV below the conduction-band bottom. It takes more than one electron at once (negative U), and there the charge 0 lies 0.42 eV higher.", "Counting from the valence-band top, the study from r²SCAN's energies, in the same gap, has (+1/−1) at 4.17 eV.", "At a charge of +1, it has 1 Sb at 2.17 Å, 1 Nd at 2.40 Å and 2 Ba at 2.83 to 3.06 Å, where O had 1 Sb at 2.00 Å, 1 Nd at 2.33 Å and 2 Ba at 2.80 to 3.07 Å. At a charge of −1, it has 1 Nd at 2.26 Å, 2 Ba at 2.54 Å, 1 O at 2.67 Å and 1 Sb at 2.71 Å, where O had 1 Sb at 2.00 Å, 1 Nd at 2.33 Å and 1 Ba at 2.80 Å, and lies 1.1 Å off the site.", "At a charge of −1, HSE06 leaves a force of 0.8 eV/Å, net of any in the perfect cell, on an atom, so that state might gain up to some tenths of an eV by relaxing.", "HSE06 often makes so wide a gap too narrow, by a few tenths of an eV or, in the widest, by over 2 eV, so levels may lie further from one edge or both than is given, and one just inside the true gap may be missed."], "on_the_method": {"known_error": "Twenty donors' levels were 0.13 eV from measured ones on average, but the eight deeper than 0.1 eV were 0.3 off and the worst 1.2."}}, "run_times": {"this_property": ["Our DFT code, r²SCAN single point (10 atoms, 4×4×4 k-mesh): 4 s on 4 vCPUs (AMD EPYC).", "Our DFT code, HSE06 single point with band energies (10 atoms, 3×3×3 k-mesh, bands at 1 k-point): 17 s on 16 vCPUs (Intel Xeon).", "Our DFT code, r²SCAN single point with band energies (10 atoms, 5×5×5 k-mesh, bands at 4 k-points): 8 s on 4 vCPUs (Intel Xeon).", "Our DFT code, r²SCAN DFPT Γ-point phonons, permittivity and Born charges with their ground state (10 atoms, 4×4×4 k-mesh, 4×4×4 k-mesh for the field's response in a reduced basis, 8×8×8 k-mesh for the sum of the electric susceptibility): 2.8 min on 16 vCPUs (AMD EPYC).", "pydefect, finite-size charge corrections, 13 runs: 2 to 3 s each on 4 vCPUs (AMD EPYC), summing to 28 s.", "Its runs, timed or not, include those on the perfect crystal, and the semilocal search for the defect's structures."]}}